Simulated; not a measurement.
{"formula": "Ca2PdGe2", "space_group": "C2/m", "property": "Bader charges", "method": {"name": "r²SCAN, with Bader's analysis of the density", "program": "our DFT code", "known_error": "In our tests on over 100 crystals, our DFT code's and VASP's mean charges of an element differed by 0.01 e in the median, and by about 0.3 e at most, in perchlorates, where our DFT code's match a calculation with all the electrons."}, "notes": ["Sites are numbered by element in the order of the structure's list, and are given only where an element's atoms differ by 0.05 e or more.", "A Bader charge is not an oxidation state: in a salt it's usually smaller, and in an alloy it also counts how the atoms share the space.", "Our own script averages the atoms' charges, and gives any maximum of the density on a bond between two like atoms of a non-metal or metalloid to those atoms.", "Electrons between the atoms, as in an electride, count as an atom's unless the density has a maximum there."], "structure": {"cell": {"a": 10.666, "b": 4.404, "c": 10.535, "beta": 118.25}, "sites": [["Ca", "4i", 0.0084, 0, 0.3267], ["Ca", "4i", 0.1886, 0, 0.1107], ["Pd", "4i", 0.2722, 0, 0.6453], ["Ge", "4i", 0.3604, 0, 0.4427], ["Ge", "4i", 0.4851, 0, 0.113]], "relaxed_in": "r²SCAN", "starting_structure": "a calculated one from the Open Quantum Materials Database"}, "values": {"mean_charges_e": {"Ca": 1.37, "Pd": -0.92, "Ge": -0.91}, "charges_of_unlike_sites_e": {"Ge1": -0.49, "Ge2": -1.33}, "mean_basin_volumes_Å3": {"Ca": 14.3, "Pd": 24.5, "Ge": 27.9}}, "ground_state": {"method": "r²SCAN", "program": "our DFT code", "energy_above_hull_meV_per_atom": 4, "magnetic_order": "none"}, "run_times": {"this_property": ["Our DFT code, r²SCAN single point with Bader charges (10 atoms, 480 k-points): 14 s on 16 vCPUs (AMD EPYC)."]}}